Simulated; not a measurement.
{"formula": "PbInBr3", "space_group": "P2_1/m", "property": "effective masses", "method": {"name": "r²SCAN+rVV10 without spin–orbit coupling or phonons, as the bare bands' conductivity masses, averaged over each edge's carriers at 300 K", "program": "The DFT code and BoltzTraP2 26.3.1", "known_error": "Without spin–orbit coupling, masses in compounds of Tl, Pb, Bi, Po or At can be far off, and in our tests on two lead chalcogenides were about four times the measured ones or more."}, "notes": ["A carrier's mass is the harmonic mean over directions.", "The distance to the next band is the least at one k-point, among the states within 0.1 eV of the edge.", "Spin–orbit coupling on its heavy atoms can change the masses markedly.", "Coordinates of k are in the reciprocal axes of the conventional cell.", "The remaining notes are on the crystal's structure and ground state.", "Without spin–orbit coupling, the gap in r²SCAN+rVV10 of a halide of Tl or Pb is typically about 10% too narrow.", "With spin–orbit coupling a gap in r²SCAN+rVV10 is usually too narrow, so it needn't be nearer the real one than the gap without."], "caution": "The crystal's structure or ground state is in some doubt; see the notes after the results.", "values": {"electron_mass_mₑ": 0.63, "electron_masses_by_direction_mₑ": {"along b": 0.31, "at 9° from a": 0.8, "at 9° from the normal to the ab plane": 4.1}, "electron_density_of_states_mass_mₑ": 1.2, "effective_density_of_conduction_states_at_300_K_per_cm3": 3.4e+19, "conduction_bottom_at": "near k = (0.07, 0, −0.4)", "distance_to_the_next_conduction_band_eV": 0.03, "hole_mass_mₑ": 1.3, "hole_masses_by_direction_mₑ": {"along b": 0.89, "at 3° from a": 1.1, "at 3° from the normal to the ab plane": 3.1}, "hole_density_of_states_mass_mₑ": 2.6, "effective_density_of_valence_states_at_300_K_per_cm3": 1e+20, "valence_top_at": "near k = (0.05, 0, 0.23)", "distance_to_the_next_valence_band_eV": 0.03}, "structure": {"cell": {"a": 8.664, "b": 4.417, "c": 9.234, "beta": 95.36}, "sites": [["Pb", "2e", 0.1619, 0.25, 0.1583], ["In", "2e", 0.6296, 0.25, 0.3017], ["Br", "2e", 0.087, 0.25, 0.8188], ["Br", "2e", 0.3021, 0.25, 0.4586], ["Br", "2e", 0.618, 0.25, 0.8892]], "relaxed_in": "r²SCAN+rVV10", "starting_structure": "a calculated one from the Alexandria database"}, "ground_state": {"method": "r²SCAN+rVV10", "program": "dft", "energy_above_hull_meV_per_atom": 47, "magnetic_order": "none"}, "notes_on_the_results": {"notes": ["The remaining notes are on the crystal's structure and ground state.", "Another structure of this formula, one built by analogy with a form of PbInCl₃, in space group Cmcm, lies 21 meV per atom below the crystal."]}, "run_times": {"this_property": ["r²SCAN+rVV10 single point with band energies, 6 runs (10 atoms, 32 k-points): from 6 s (bands at 263 k-points) to 23 s (bands at 320 k-points) on 16 vCPUs, summing to 72 s.", "r²SCAN+rVV10 single point with band energies (10 atoms, 32 k-points, bands at 2 k-points): 9 s on 4 vCPUs (Intel Xeon).", "BoltzTraP2, band interpolation and Boltzmann transport (10 atoms, 4 bands, 780 irreducible k-points): 18 s on 4 vCPUs (AMD EPYC).", "Together these used 21 vCPU-minutes."]}}